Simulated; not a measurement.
{"formula": "InF3", "space_group": "R-3c", "property": "an insulator's quasiparticle gap, as photoemission measures it", "method": {"name": "G₀W₀, starting from the crystal as relaxed in r²SCAN", "program": "dft", "settings": {"start": "r²SCAN"}, "as_run": ["G₀W₀ from r²SCAN, by the DFT code, on the structure that r²SCAN relaxed in the DFT code, with the screening's full dependence on frequency and without spin–orbit coupling or phonons."], "by_quantity": ["band gap, least direct gap: G₀W₀ from r²SCAN"], "in_general": "One step of many-body perturbation theory corrects a starting functional's band edges for screened exchange and correlation. Excitons, phonons and spin–orbit coupling, which usually lower absorption edges, are left out. Started from r²SCAN it averaged 0.1 eV above 24 simple solids' measured gaps, and started from HSE06 0.3, scattering by 0.2. From r²SCAN, shallow filled d levels left gaps too narrow, by 1.4 eV in CuCl and 0.5 in ZnO, probably partly because our basis is incomplete. The DFT code calculates the quasiparticle levels. Our own scripts extrapolate them in plane waves and k-points, interpolate the corrections onto the crystal's denser bands, and for heavy atoms may estimate spin–orbit coupling from its effect in r²SCAN.", "caveats": ["Leaving out phonons usually makes such a gap too wide, but G₀W₀ itself can fall short here, and the two errors then partly cancel: against measured gaps with the phonons' narrowing removed, G₀W₀ from r²SCAN was 0.3 eV too narrow in MgO and 0.9 in LiF."]}, "notes": ["G₀W₀ from r²SCAN, by the DFT code, on the structure that r²SCAN relaxed in the DFT code, with the screening's full dependence on frequency and without spin–orbit coupling or phonons."], "values": {"band_gap_by_G₀W₀_from_r²SCAN_in_eV": 8.56, "least_direct_gap_by_G₀W₀_from_r²SCAN_in_eV": 8.59, "excess_of_the_least_direct_gap_over_the_band_gap_by_G₀W₀_from_r²SCAN_in_eV": 0.03}, "structure": {"cell": {"a": 5.296, "c": 14.602}, "sites": [["In", "6b", 0, 0, 0], ["F", "18e", 0.3671, 0, 0.25]], "relaxed_in": "r²SCAN", "starting_structure": "a measured one from the Crystallography Open Database"}, "notes_on_the_results": {"notes": ["Band gap by G₀W₀: 8.56 eV, indirect, from the zone-boundary point k = (0, 0.5, 1) to Γ. The least direct gap is 8.59 eV, at Γ. Other k-points, in another valley or along a flat band, lie so near an edge in energy that whether the gap is direct is too close to tell. Taken at face value, the valence band is about as high at a point near k = (0, 0.25, 0.5) as at the zone-boundary point k = (0, 0.5, 1). Here k is in the reciprocal axes of the conventional cell.", "In r²SCAN, G₀W₀'s two edge states lie 5.21 eV apart. That is 0.07 eV more than r²SCAN's gap, so they aren't both r²SCAN's own band edges. With bare exact exchange in place of r²SCAN's exchange and correlation they would lie 16.3 eV apart, so screening takes back 7.7 eV. The quasiparticles' weights Z are 0.80 at the top and 0.87 at the bottom.", "Convergence: 64 k-points, with the screening and the empty bands cut off at 100 eV, give an unconverged 7.99 eV. Extrapolating the mesh, from 27 and 64 points, changes that by −0.02 eV. Extrapolating the basis, by runs with harder PAW files and cutoffs of up to 400 eV on a coarser mesh, and by a remainder that is fitted to higher cutoffs in small cells, changes it by +0.59 eV. The numerical error is about ±0.10 eV, mostly from the basis.", "Leaving out phonons usually makes such a gap too wide, but G₀W₀ itself can fall short here, and the two errors then partly cancel: against measured gaps with the phonons' narrowing removed, G₀W₀ from r²SCAN was 0.3 eV too narrow in MgO and 0.9 in LiF. Spin–orbit coupling changes r²SCAN's gap by under 0.02 eV."], "on_the_method": {"caveats": ["The numerical error is about ±0.10 eV, mostly from the basis."], "uncertainty_of_the_calculation": {"band gap": "0.1 eV"}}}, "run_times": {"this_calculation": ["G₀W₀@r²SCAN quasiparticle energies with their ground state, 5 runs (8 atoms): from 5 s (4 k-points, 303 bands, 100 eV screening cutoff) to 4.4 min (4×4×4 k-mesh, 303 bands, 100 eV screening cutoff) on 4 vCPUs, summing to 7.0 min.", "G₀W₀@r²SCAN quasiparticle energies with their ground state (8 atoms, 4 k-points, 2,190 bands, 400 eV screening cutoff): 2.3 min on 16 vCPUs (AMD EPYC).", "r²SCAN single point with band energies (8 atoms, 108 k-points, bands at 12 k-points): 3 s on 4 vCPUs (AMD EPYC).", "r²SCAN+SOC single point with band energies (8 atoms, 108 k-points, with a search for the band edges over many further k-points): 25 s on 16 vCPUs (Intel Xeon).", "Together these used 72 vCPU-minutes."]}}